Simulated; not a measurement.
{"formula": "CuVO3", "space_group": "Cm", "property": "Bader charges", "method": {"name": "r²SCAN, with Bader's analysis of the density", "program": "our DFT code", "known_error": "In our tests on over 100 crystals, our DFT code's and VASP's mean charges of an element differed by 0.01 e in the median, and by about 0.3 e at most, in perchlorates, where our DFT code's match a calculation with all the electrons."}, "notes": ["Sites are numbered by element in the order of the structure's list, and are given only where an element's atoms differ by 0.05 e or more.", "A Bader charge is not an oxidation state: in a salt it's usually smaller, and in an alloy it also counts how the atoms share the space.", "Our own script averages the atoms' charges, and gives any maximum of the density on a bond between two like atoms of a non-metal or metalloid to those atoms.", "The remaining notes are on the crystal's structure and ground state.", "r²SCAN binds monovalent Cu in oxides too weakly against divalent Cu and the metal, by about 0.1 eV for each Cu atom in our test against measurement. So it makes Cu₂O unstable against CuO and Cu, though the real one is stable.", "r²SCAN puts Cu's and Ag's filled d levels too high, so such a compound's gap is typically 0.8 to 1.5 eV too narrow, and can close."], "caution": "The crystal's structure or ground state is in some doubt; see the notes after the results.", "structure": {"cell": {"a": 10.752, "b": 3.154, "c": 4.586, "beta": 110.37}, "sites": [["Cu", "2a", 0, 0, 0], ["V", "2a", 0.3313, 0, 0.3784], ["O", "2a", 0.1842, 0, 0.1037], ["O", "2a", 0.4471, 0, 0.2086], ["O", "2a", 0.853, 0, 0.5942]], "relaxed_in": "r²SCAN", "starting_structure": "a calculated one from the Materials Project"}, "values": {"mean_charges_e": {"Cu": 0.96, "V": 2.18, "O": -1.05}, "charges_of_unlike_sites_e": {"O1": -0.95, "O2": -1.03, "O3": -1.15}, "mean_basin_volumes_Å3": {"Cu": 13.2, "V": 8.1, "O": 16.2}}, "ground_state": {"method": "r²SCAN", "program": "our DFT code", "energy_above_hull_meV_per_atom": 49, "magnetic_order": "none"}, "notes_on_the_results": {"notes": ["The basins leave out 4% of the cell, where the density is under 0.001 electrons per bohr³.", "The remaining notes are on the crystal's structure and ground state.", "The crystal lies 49 meV per atom above another structure of this formula, one from the Materials Project in space group R-3."]}, "run_times": {"this_property": ["Our DFT code, r²SCAN single point with Bader charges (5 atoms, 512 k-points): 23 s on 4 vCPUs (AMD EPYC)."]}}